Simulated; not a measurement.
{"formula": "Cs3Nd2TbTe6", "space_group": "C2/m", "property": "electric field gradients and quadrupole couplings", "method": {"name": "r²SCAN+rVV10", "program": "our DFT code", "known_error": "In our tests on 74 crystals, 83 quadrupole couplings of various elements lay typically 10% from the measured ones, and within 25% four times in five, though small ones can be far off."}, "notes": ["The gradients are for atoms at rest. Vzz is the tensor's principal value of largest size. A coupling is the size of eQVzz/h, for the isotope's tabulated quadrupole moment Q (Stone, IAEA, INDC(NDS)-0833, 2021). A site's number counts its element's sites in the structure's order.", "Spin–orbit coupling is left out, which can move the gradients at and beside Te. In our tests it moved some heavy elements' by next to nothing, and Bi's in Bi₂Se₃ by over half.", "Any hyperfine field from the 4f moments of Nd and Tb is left out.", "The remaining notes are on the crystal's structure and ground state.", "Nd and Tb are calculated as trivalent, with their 4f electrons held in the core, so those moments and levels are left out. Their PAW files are pslibrary's, regenerated with an added f projector that was set by agreement with VASP.", "The gap in r²SCAN+rVV10 is typically 20 to 30% too narrow, by our tests.", "With spin–orbit coupling a gap in r²SCAN+rVV10 is usually too narrow, so it needn't be nearer the real one than the gap without.", "The ground state's values with spin–orbit coupling are our DFT code's without it, plus the changes that VASP finds in r²SCAN, since our DFT code can't add it with our PAW files that hold 4f electrons in the core."], "caution": "The crystal's structure or ground state is in some doubt; see the notes after the results.", "values": {"sites": {"Cs1": {"Vzz_1e21_V_per_m2": -9.48, "asymmetry": 0.02, "Vzz_axis": "at 42° to its shortest bond (to Te)", "isotope": "133Cs", "quadrupole_coupling_size_MHz": 0.786, "highest_NQR_line_MHz": 0.169}, "Cs2": {"Vzz_1e21_V_per_m2": -9.45, "asymmetry": 0.01, "Vzz_axis": "at 42° to its shortest bond (to Te)", "isotope": "133Cs", "quadrupole_coupling_size_MHz": 0.784, "highest_NQR_line_MHz": 0.168}, "Nd": {"Vzz_1e21_V_per_m2": null}, "Tb": {"Vzz_1e21_V_per_m2": null}, "Te1": {"Vzz_1e21_V_per_m2": 1.06, "asymmetry": 0.12}, "Te2": {"Vzz_1e21_V_per_m2": 1.04, "asymmetry": 0.4}}}, "structure": {"cell": {"a": 7.942, "b": 13.756, "c": 9.26, "beta": 106.61}, "sites": [["Cs", "2a", 0, 0, 0], ["Cs", "4g", 0, 0.3308, 0], ["Nd", "4h", 0, 0.1664, 0.5], ["Tb", "2d", 0, 0.5, 0.5], ["Te", "4i", 0.2389, 0, 0.6962], ["Te", "8j", 0.2283, 0.3367, 0.695]], "relaxed_in": "r²SCAN+rVV10", "starting_structure": "a calculated one from the Alexandria database"}, "ground_state": {"method": "r²SCAN+rVV10", "program": "our DFT code", "energy_above_hull_meV_per_atom": 2, "magnetic_order_without_4f_moments": "none"}, "notes_on_the_results": {"notes": ["In 10²¹ V/m², Vzz comes out as +1.11 (asymmetry 0.12) at Nd and +0.26 (asymmetry 0.47) at Tb. That isn't given as a value, since the 4f electrons are frozen as a round shell, which leaves out their own gradient.", "The remaining notes are on the crystal's structure and ground state.", "The ground state's band edges weren't searched for again with spin–orbit coupling, so its gap with that may be too wide."]}, "run_times": {"this_property": ["Our DFT code, r²SCAN+rVV10 single point with electric field gradients (12 atoms, 100 k-points): 30 s on 16 vCPUs (Intel Xeon)."]}}